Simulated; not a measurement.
{"formula": "Ca3AuGe3", "space_group": "C2/m", "property": "optical response and colour of a metal", "method": {"name": "r²SCAN", "program": "dft", "known_error": "In our tests on 21 metals, its reflectance near 633 nm missed the measured one by 4 percentage points in the median, but by 19 to 28 in copper, TiN and AuAl₂, and in an earlier test by 38 in VN."}, "notes": ["The spectrum is that of independent particles, without local fields or spin–orbit coupling. The free electrons' damping isn't calculated, but taken as 0.1 eV. The transitions between bands are smeared by 0.1 eV, and their lifetimes, which would smooth peaks and dips, are left out.", "A reflectance is a flat surface's at normal incidence, and the colour is that of its mirror reflection in daylight. They and ε are means over polarisations. The film is free-standing and has that mean ε, and the sunlight is AM1.5G. The sphere is far smaller than the wavelength, and a value for a range is a mean over photon energy.", "The lowest plasmon is taken as the first energy at which ε₁ rises through zero with an ε₂ under 2, or under 5 if that zero is sharp. The strongest peak of energy loss can lie far higher. Over 8 eV ε₁ often grazes zero, so the plasmon can be many eV wide, and another zero could have counted. Its energy hasn't been tested against measurement."], "values": {"unscreened_plasma_energy_of_free_electrons_eV": 2.67, "least_unscreened_plasma_energy_over_polarisations_eV": 1.56, "polarisation_of_plasmon_and_onset": "in the direction in which the crystal conducts best", "lowest_plasmon_eV": 13.55, "interband_onset_eV": null, "reflectance_percent": {"450 nm": 47, "550 nm": 45, "633 nm": 41, "650 nm": 40}, "permittivity_at_633_nm": {"ε1": 12, "ε2": 13}, "interband_ε2": {"0.5 eV": 12, "0.75 eV": 9.4, "1 eV": 13, "1.25 eV": 12, "1.5 eV": 11, "2 eV": 14, "3 eV": 15, "5 eV": 6.4}, "colour_CIELAB": {"L*": 72, "a*": -1, "b*": -3, "C*": 4}, "sunlight_absorbed_by_an_opaque_piece_percent": 56, "daylight_through_a_10_nm_film_percent": 26, "width_of_hyperbolic_range_eV": 0.25, "absorption_of_a_small_sphere_in_water_um2_per_um3": {"400 to 700 nm": 11, "700 to 1350 nm": 6.4}, "mean_interband_ε2_from_800_to_2500_nm": 11}, "structure": {"cell": {"a": 10.723, "b": 4.492, "c": 14.444, "beta": 110.87}, "sites": [["Ca", "4i", 0.0501, 0, 0.3831], ["Ca", "4i", 0.0995, 0, 0.9225], ["Ca", "4i", 0.2464, 0, 0.2273], ["Au", "4i", 0.2404, 0, 0.6153], ["Ge", "4i", 0.3759, 0, 0.4592], ["Ge", "4i", 0.3912, 0, 0.9253], ["Ge", "4i", 0.4631, 0, 0.7738]], "relaxed_in": "r²SCAN", "starting_structure": "a calculated one from the Alexandria database"}, "ground_state": {"method": "r²SCAN", "program": "dft", "energy_above_hull_meV_per_atom": 0, "magnetic_order": "none"}, "notes_on_the_results": {"notes": ["The free electrons' plasma energy is 2.67 eV (3.7 along b, 2.4 at 11° from a and 1.6 at 10° from c). The plasmon is given for light polarised in the direction in which the crystal conducts best. That polarisation's ε₁ first rises through zero at 1.06 eV, but with an ε₂ of 7.3 that is too damped to count as a plasmon. The lowest zero that is sharp, or has little loss, is the plasmon at 13.55 eV.", "Up to 8 eV, the mean ε₂ of the transitions between bands has local peaks of 13 at 1.1 eV and 17 at 2.4 eV. For light polarised in the direction in which the crystal conducts best, the ε₂ of the transitions between bands is already over 1 at 0.3 eV, the lowest energy that is looked at, so no onset is given. A clear window, in which it stays under 1 just above the plasmon, is looked for only where the plasmon lies under 5 eV.", "At 633 nm, by axis, ε is 8.1 + 13i nearly perpendicular to the bc plane, 9.4 + 6.6i along b and 20 + 19i at 3° from c. Depending on the polarisation, the reflectance runs from 32 to 49%, a contrast of 17 points.", "The absorption of a small sphere of it in water has no strong, clear peak between 0.5 and 5 eV, but rises to 77 μm² per μm³ by 5 eV. The sphere's plasmon needs ε₁ near −3.5 and a small ε₂.", "From 0.57 eV to 0.82 eV the crystal is hyperbolic: ε₁ is negative for one polarisation and positive for another, and in both larger in size than ε₂. The loss matters least at 0.68 eV, where ε is −18 + 9.0i along b and 14 + 7.2i at 24° from c. Its lower end is set by the positive ε₁, and just beyond it ε is 8.6 + 9.2i at 21° from a. Its upper end is set by the negative ε₁, and just beyond it ε is −7.2 + 7.5i along b."]}, "run_times": {"this_property": ["r²SCAN single point with independent-particle optics (14 atoms, 225 k-points, 213 bands, k·p interpolation between the k-points): 91 s on 16 vCPUs (AMD EPYC)."]}}